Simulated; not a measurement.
{"formula": "C12H13ClO4", "space_group": "P-1", "property": "refractive index and optical absorption", "method": {"name": "r²SCAN+rVV10 by independent particles, moved to HSE06's gap, without excitons, local fields, phonons or spin–orbit coupling", "program": "dft", "known_error": "In our tests on three crystals of molecules or rare-gas atoms the refractive index was 6 to 9% too high, partly because their relaxed cells are denser than the measured ones."}, "notes": ["Local fields, which are strong in a molecule or a molecular ion, would lower the index most along its bonds, and can halve the birefringence, though they hardly changed a carbonate's.", "The onsets rest on HSE06's gap, which is too narrow in such crystals, and leave out excitons, which lower a real edge and so take back much of that error, or reverse it. In our two tests, that gap lay 0.3 and 0.4 eV above the measured edge of absorption.", "Coordinates of k are in the reciprocal axes of the conventional cell.", "The remaining notes are on the crystal's structure and ground state.", "In a crystal of molecules, the gap in r²SCAN+rVV10 was typically 35 to 45% narrower than by G₀W₀ in our tests."], "structure": {"cell": {"a": 7.96, "b": 8.007, "c": 9.611, "alpha": 88.26, "beta": 83.85, "gamma": 67.91}, "sites": [["C", "2i", 0.0157, 0.3464, 0.3403], ["C", "2i", 0.0181, 0.7983, 0.5823], ["C", "2i", 0.0649, 0.6641, 0.2482], ["C", "2i", 0.0958, 0.3612, 0.7761], ["C", "2i", 0.1142, 0.522, 0.7348], ["C", "2i", 0.1757, 0.3769, 0.3612], ["C", "2i", 0.2019, 0.5322, 0.3143], ["C", "2i", 0.2423, 0.2211, 0.8425], ["C", "2i", 0.2424, 0.8472, 0.216], ["C", "2i", 0.2418, 0.6837, 0.8617], ["C", "2i", 0.3441, 0.0605, 0.7875], ["C", "2i", 0.4532, 0.2781, 0.4671], ["H", "2i", 0.0861, 0.1282, 0.4872], ["H", "2i", 0.1628, 0.6659, 0.9569], ["H", "2i", 0.1743, 0.8153, 0.8162], ["H", "2i", 0.2255, 0.9751, 0.1653], ["H", "2i", 0.2581, 0.856, 0.3267], ["H", "2i", 0.3246, 0.5527, 0.3314], ["H", "2i", 0.3179, 0.0262, 0.6859], ["H", "2i", 0.3617, 0.74, 0.1644], ["H", "2i", 0.3776, 0.6691, 0.8853], ["H", "2i", 0.4098, 0.3951, 0.5371], ["H", "2i", 0.4491, 0.9616, 0.842], ["H", "2i", 0.4683, 0.8426, 0.4786], ["H", "2i", 0.4629, 0.704, 0.6247], ["O", "2i", 0.0786, 0.8179, 0.2005], ["O", "2i", 0.1517, 0.8391, 0.5848], ["O", "2i", 0.2697, 0.5409, 0.7636], ["O", "2i", 0.2989, 0.2464, 0.4291], ["Cl", "2i", 0.2779, 0.278, 0.0099]], "relaxed_in": "r²SCAN+rVV10", "starting_structure": "a measured one from the Crystallography Open Database"}, "values": {"refractive_index_at_long_wavelengths": 1.76, "electronic_permittivity": 3.11, "refractive_index_at_589_nm": 1.82, "refractive_index_at_589_nm_by_polarisation": {"at 34° from c": 1.62, "at 31° from a": 1.84, "at 16° from b": 1.99}, "birefringence_at_long_wavelengths": 0.299, "birefringence_at_589_nm": 0.369, "abbe_number": 17, "onset_of_direct_absorption_at_1_per_μm_eV": 3.87, "onset_above_band_gap_eV": 0.0, "onset_of_direct_absorption_at_10_per_μm_eV": 3.88, "direct_absorption_at_589_nm_per_μm": 0, "efficiency_of_an_ideal_solar_cell_0.5_μm_thick_by_direct_absorption_percent": 0.1}, "ground_state": {"method": "r²SCAN+rVV10", "program": "dft", "energy_above_hull_meV_per_atom": 295, "magnetic_order": "none"}, "notes_on_the_results": {"notes": ["Every transition is moved up by 0.84 eV, which makes the least direct gap 3.87 eV, as in HSE06. That is also its band gap.", "The transition across r²SCAN+rVV10's least direct gap, at the zone-boundary point k = (0.5, 0.5, 0.5), is weak: its Kane energy 2|p|²/m is 0.68 eV, as a mean over polarisations. The first transition at that point whose mean Kane energy is 1 eV or more lies 0.51 eV higher. But absorption is strong just above that gap, so the transition across the least direct gap doesn't describe the edge.", "Some polarisation reaches 1 per μm at 3.87 eV, and at 4.65 eV all of them do, a spread of 0.77 eV. The first polarisation lies at 26° from b and the last at 40° from a, 66° apart.", "Up to 11 eV, the mean ε₂, smoothed by 0.1 eV, has 6 peaks, of which the lowest in energy and the most prominent are 2.1 at 4.0 eV, 3.0 at 4.6 eV, 2.9 at 5.0 eV and 1.6 at 6.7 eV.", "The remaining notes are on the crystal's structure and ground state.", "Its volume ends 6% smaller than in the measured structure from which it began. The calculation leaves out thermal and zero-point expansion."]}, "run_times": {"this_property": ["HSE06 single point with band energies (60 atoms, 12 k-points, bands at 8 k-points): 26 s on 16 vCPUs (AMD EPYC).", "r²SCAN+rVV10 single point with independent-particle optics (60 atoms, 40 k-points, 232 bands, k·p interpolation between the k-points): 51 s on 16 vCPUs (Intel Xeon).", "r²SCAN+rVV10 single point with independent-particle optics (60 atoms, 40 k-points, 1 k-point for the optics, 83 empty bands): 51 s on 16 vCPUs (Intel Xeon).", "Together these used 34 vCPU-minutes."]}}